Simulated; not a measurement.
{"formula": "GdTl", "space_group": "P4/mmm", "property": "orbital make-up of the electronic states", "method": {"name": "r²SCAN, with Löwdin's projections of the states", "program": "our DFT code", "known_error": "In our tests on 61 crystals, our DFT code and VASP agreed within 0.05 eV on a centre and 1 point on a share nine times in ten, but another choice of orbitals often changes a share by 10 to 60% of itself, and typically moves a centre by 0.1 eV, or by 0.3 for an early metal's d and 0.7 for a metal's p."}, "notes": ["Our DFT code projects the states on free atoms' orbitals, made orthogonal by Löwdin's method, and our own script averages over energy, so counts and shares are approximate.", "A shell's centre is the mean energy of the middle 80% of its filled states, over all its element's atoms, and its marks are the means around their 10% and 90% points. Its count includes its share of the bonds, so a formally empty shell has one too.", "r²SCAN puts Gd's filled 4f states about 3 eV too high, and its empty ones too low.", "Energies are from the Fermi level, and states are counted down to −12 eV, or −17 for Gd 5d, Tl 6s and Tl 6p. A shell may have gaps between its marks, so its centre is a mean and needn't be a level. Weight in a distant band can pull a mark far out, and the centre too.", "Densities of states are of both spins, and are converged to about 5%, except beside narrow peaks and in dips. Those at the Fermi level are averaged over about 0.1 eV, so beside a steep edge they take in its tail.", "The rest of the states lies in shells that aren't named, such as most elements' outer s, or in no orbital, as between the atoms. Most metals' empty p shells aren't projected on, so their neighbours' counts and shares take in part of that weight.", "The d shell of Gd is wide enough to take in part of the neighbours' states, so its weight in the filled states and at the Fermi level can be too high.", "These states are calculated without spin–orbit coupling, which would split Gd 4f and Tl 6p.", "The remaining notes are on the crystal's structure and ground state.", "r²SCAN can choose the wrong magnetic order in a metal."], "caution": "The crystal's structure or ground state is in some doubt; see the notes after the results.", "structure": {"cell": {"a": 3.482, "c": 4.523}, "sites": [["Gd", "1a", 0, 0, 0], ["Tl", "1d", 0.5, 0.5, 0.5]], "relaxed_in": "r²SCAN", "starting_structure": "a calculated one from the Materials Project"}, "values": {"filled_shells": {"Gd 5d": {"electrons_per_atom": 2.1, "centre_eV": -1.79, "lower_mark_eV": -6.7, "upper_mark_eV": -0.3}, "Gd 4f": {"electrons_per_atom": 7.0, "centre_eV": -5.66, "lower_mark_eV": -5.7, "upper_mark_eV": -5.6}, "Tl 6s": {"electrons_per_atom": 1.3, "centre_eV": -6.68, "lower_mark_eV": -8.1, "upper_mark_eV": -3.9}, "Tl 6p": {"electrons_per_atom": 2.1, "centre_eV": -1.82, "lower_mark_eV": -5.7, "upper_mark_eV": -0.5}}, "states_at_the_fermi_level_per_eV_per_atom": 0.62, "mean_states_per_eV_per_atom_in_ranges_from_the_fermi_level": {"−1.5 to 0 eV": 0.77, "−0.3 to 0 eV": 0.58, "0 to 0.3 eV": 0.59, "0 to 1.5 eV": 1.68}, "shares_at_the_fermi_level_percent": {"Gd 5d": 63, "Tl 6p": 27, "Gd 4f": 4, "Tl 6s": 3, "the rest": 4}, "states_at_the_fermi_level_per_eV_per_atom_of_its_element": {"Gd 5d": 0.77, "Gd 4f": 0.044, "Tl 6s": 0.038, "Tl 6p": 0.33}}, "ground_state": {"method": "r²SCAN", "program": "our DFT code", "energy_above_hull_meV_per_atom": 0, "magnetic_order": "antiferromagnetic"}, "notes_on_the_results": {"notes": ["Within 1.5 eV of the Fermi level the density of states, per eV and atom and averaged over about 0.1 eV, is highest (11.96) at the upper end of that range. Within 1.5 eV of the Fermi level it is lowest (0.38) at +0.75 eV.", "The remaining notes are on the crystal's structure and ground state.", "The crystal's relaxation began in space group Pm-3m with 2 atoms in the primitive cell, and didn't keep that symmetry.", "Learned potentials relaxed some other structures of this formula and put them higher, and DFT didn't calculate them, so one may still be lower."]}, "run_times": {"this_property": ["Our DFT code, r²SCAN single point with density of states (4 atoms, 400 k-points, 2,888-point k-mesh for the density of states, spin-polarised): 13 s on 16 vCPUs (AMD EPYC)."]}}